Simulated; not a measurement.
{"property": "capture of carriers at a defect's level", "host": "α-Al₂O₃", "formula": "Al2O3", "space_group": "R-3c", "defect": "Si on a site of Al next to Si on a site of Al", "symbol": "Si_Al–Si_Al", "level": "(+1/0)", "method": "Every value is calculated by DFT, and not measured, in our plane-wave PAW DFT code. Each is under its method's name: the screened hybrid HSE06; DD-r²SCAN, which is r²SCAN with a share of 1/ε∞ = 0.322 of unscreened exact exchange; the middle-range hybrid HISS; or plain r²SCAN, whose gap is too narrow. The cell has 190 sites, on r²SCAN's lattice, with one mean-value k-point and smooth cutoffs centred on 510 eV (HSE06 and HISS) and 540 eV (DD-r²SCAN and r²SCAN). Each charge's start came from a search of many sites, shapes and spins in r²SCAN and HSE06, on an earlier build. HSE06 relaxed those starts. To find two states that a downhill path joins, one charge's structure is then given the other charge and relaxed. Each method relaxed both states at those spins, and followed each along the line through the minima, with closed shells kept unpolarised. Lower electronic states were searched for at both minima's structures, and not at the other points. The points take a looser SCF tolerance than the default, which moved a test's energy by under 0.2 meV. Where the carrier leaves its orbital on the defect, the difference of the two curves is extended as a straight line. Levels have Kumagai and Oba's correction (Phys. Rev. B 89, 195205), and count from that method's own band edges. The ions beyond the cell are added, as a second vibration that a point charge displaces, to the relaxation energies, Huang–Rhys factors, light, barriers and cross-sections. Cross-sections follow Alkauskas, Yan and Van de Walle (Phys. Rev. B 90, 075202), on each method's anharmonic curves. All take HSE06's electron–phonon coupling with the bands within 26 meV of the edge, uncorrected for the cell's charge, and a point charge's Sommerfeld factor at HSE06's harmonic mean mass. That analysis is by our own code. There is no spin–orbit coupling, dispersion term, vibrational entropy or narrowing of the gap by vibrations.", "lab_check": {"result": "This kind missed most of the marks that were set before it was compared with measurements. Only its levels passed. The figures are HSE06's, mostly for Si, Ge and GaN, and no gate oxide or silicon nitride was checked.", "levels": "Passed in HSE06 and DD-r²SCAN, and missed in the other two. 55 of 57 were found, and missed by 0.13 eV on average (10% of the gap), and by up to 0.67. DD-r²SCAN's missed by 0.13, HISS's by 0.18 and r²SCAN's by 0.28. Differences within a host missed by 0.14 eV, which is 90% of their mean size, though those over 0.2 eV had the right sign in 93% of pairs. The only three in oxides (Ga₂O₃ and ZnO) were all about 0.4 eV too shallow (34 to 71% of their depth). HSE06's gaps of GaN and AlN are 8% too narrow, and the other hybrids' 5 to 16% too wide. Oxides' gaps may be further off.", "relaxation_energies": "Missed. 20 were too large by 0.17 eV on average (53% of the measured mean), as an offset and not a factor, and the other hybrids' were larger still. In GaN about 0.07 eV of that comes from how the measured ones are defined. Changes within a host were good to 28%, and those over 0.1 eV had the right sign in 96% of pairs. Ten phonon energies were 37% too low, largely as they leave out the ions beyond the cell.", "light": "Missed. All 16 energies were too low, by 0.45 eV on average (17%; DD-r²SCAN's missed by 12% and HISS's by 11%) and by up to 1.3 in ZnO, though changes over 0.2 eV within a host all had the right sign. Ten widths in GaN were within 11% on average, but their order was unreliable.", "cross_sections": "Missed badly. 30 of 44 got a value. The 16 that release under three times their relaxation energy were off by a median factor of 10, and by up to 10⁵. The other 14 were off by a median factor of about 6,000, and by up to 10¹⁰ or more, nearly all too low, as were all 7 at attractive centres.", "barriers": "Missed. The cross-sections' own had a value for only 11, which missed by 0.02 eV on average, or as much as their size. Of the 16 classical barriers on the curves, 8 were under 0.1 eV, and the rest were 0.12 to 2.3 eV. So a high barrier or a small cross-section here doesn't show that the real capture is slow."}, "known_error": "A random sample, of 69 levels of 25 defects, was repeated in HSE06 in a cell about twice as large, at one k-point. In gaps over 2 eV the levels moved by 0.3% of the gap on average, the relaxation energies by 1.5% of their mean and the barriers by 5% of theirs. In narrower gaps those were 1.3%, 7% and 27%, the last mostly in a few cases. Cross-sections typically moved under twofold, but at worst by over 10⁵ (in Ge). By the later, fuller set of those repeats, about one in nine distances between the minima, and one in seven Huang–Rhys factors, moved by 10% or more. Searching 26 crossings in all coordinates changed their barriers by about 20% of their mean, and lowered 5 by over 0.1 eV. In a small cell, VASP's HSE06 repeated 172 sums of the two relaxation energies to 0.3% of their mean in the wider gaps, and to 0.5% in the narrower. In one more it ended in another electronic state, and was 55% higher. A barrier that rests on an extended curve is rough. Searching 61 defects again, with three times the random moves, found a lower state at 7 of their 183 stable charges (4%).", "definitions": "Q is the mass-weighted distance along the straight line from the higher charge's minimum (x = 0) to the lower's (x = 1). A charge's relaxation energy is its energy at the other's structure above its own minimum. Its phonon energy is from the cell's curvature along Q about that minimum, and its Huang–Rhys factor counts the phonons in its relaxation. A barrier on the curves is the least classical energy at which the two states meet, with the carrier at its band's edge. Tunnelling or a crossing off the line can make a real activation energy far lower, and a repulsive centre's field adds to it. Marcus's is (released − λ)²/4λ, for the mean relaxation energy λ, where the two are within twofold. A capture is inverted if it releases more than the final charge's relaxation energy. Light's energies are vertical ones, between the level and that band's edge. They're given where they lie in the gap and both charges keep the carrier on the defect, and don't show that it glows. A width is at half height, for a Gaussian. It takes one vibration along the line for all those in the cell, and so is narrower than they would give wherever soft and stiff ones both take part. A cross-section is for direct capture by many phonons alone, into one final structure, and is the coefficient over √(3kT/m), with the density-of-states mass. It leaves out capture through excited or hydrogen-like states, other vibrations, Auger capture and light, so a real one can be far larger. The carrier is taken to be in its band, though many oxides trap holes by themselves. A host's atom between the sites, with an empty site beside it, has sometimes just swung aside by about 1 Å, with its bonds whole. A small v is a vacancy.", "notes_with_values_in_HSE06_unless_they_name_another_method": ["Some of these results are doubtful; see the notes after them."], "band_gap_eV": {"HSE06": 8.11, "DD-r²SCAN": 10.15, "HISS": 9.45, "r²SCAN": 7.15}, "level_above_valence_band_eV": {"HSE06": 5.69, "DD-r²SCAN": 6.69, "HISS": 6.23, "r²SCAN": 5.01}, "distance_between_the_minima_u½Å": {"HSE06": 6.06, "DD-r²SCAN": 6.16, "HISS": 6.15, "r²SCAN": 6.03}, "longest_move_of_an_atom_Å": {"HSE06": 0.88, "DD-r²SCAN": 0.89, "HISS": 0.89, "r²SCAN": 0.88}, "part_of_each_relaxation_energy_from_ions_beyond_the_cell_eV": 0.39, "states": [{"charge": 1, "net_spin_μB": 1, "structure_in_HSE06": "One Si lies on a 6-fold site of Al, with 6 O at 1.75 to 1.94 Å. One Si lies on a 6-fold site of Al, with 4 O at 1.72 to 2.20 Å. Those two atoms are 3.01 Å apart.", "relaxation_energy_eV": {"HSE06": 3.44, "DD-r²SCAN": 3.5, "HISS": 3.56, "r²SCAN": 3.37}, "phonon_energy_meV": {"HSE06": 50, "DD-r²SCAN": 50, "HISS": 50, "r²SCAN": 49}, "Huang_Rhys_factor": {"HSE06": 65.0, "DD-r²SCAN": 66.0, "HISS": 66.0, "r²SCAN": 64.0}}, {"charge": 0, "net_spin_μB": 0, "structure_in_HSE06": "One Si lies 0.37 Å from a 6-fold site of Al, with 3 O at 1.67 to 1.73 Å and 1 Si at 2.21 Å. Those two atoms are 2.21 Å apart.", "relaxation_energy_eV": {"HSE06": 2.23, "DD-r²SCAN": 2.68, "HISS": 2.69, "r²SCAN": 2.16}, "phonon_energy_meV": {"HSE06": 51, "DD-r²SCAN": 53, "HISS": 53, "r²SCAN": 51}, "Huang_Rhys_factor": {"HSE06": 40.0, "DD-r²SCAN": 47.0, "HISS": 47.0, "r²SCAN": 38.0}}], "electron_capture": {"reaction": "Si_Al–Si_Al(+1) + e⁻ → Si_Al–Si_Al(0)", "centre": "attractive", "energy_released_eV": {"HSE06": 2.42, "DD-r²SCAN": 3.46, "HISS": 3.21, "r²SCAN": 2.14}, "barrier_on_the_curves_eV": {"HSE06": 0.02, "r²SCAN": 0.0}, "Marcus's_barrier_eV": {"HSE06": 0.02, "DD-r²SCAN": 0.01, "HISS": 0.0, "r²SCAN": 0.04}, "emitted_light_eV": {"HSE06": 0.19, "DD-r²SCAN": 0.78, "HISS": 0.52}, "its_width_at_0_K_eV": {"DD-r²SCAN": 0.52}, "absorbed_light_that_frees_the_carrier_eV": {"HSE06": 5.86, "DD-r²SCAN": 6.96, "HISS": 6.77, "r²SCAN": 5.51}, "doubts_on_the_cross_section": "A value over 1.1e-13 cm² passes what s-wave scattering allows at 300 K, so it only shows that the capture is very fast.", "direct_multiphonon_cross_section_at_300_K_cm²": {"HSE06": 3.7e-12, "DD-r²SCAN": 5.8e-14, "HISS": 5.8e-13, "r²SCAN": 6.2e-12}, "its_range_among_the_hybrids_in_decades": 1.8, "in_HSE06": {"coupling_eV_per_u½Å": 0.11, "coupling_taken_at": "Si_Al–Si_Al(0)", "Sommerfeld_factor_at_300_K": 10.0, "coefficient_at_300_K_cm³_per_s": 7e-05, "cross_section_cm²": {"150 K": 7.4e-12, "450 K": 2.5e-12}, "its_activation_energy_near_300_K_eV": -0.03}}, "hole_capture": {"reaction": "Si_Al–Si_Al(0) + h⁺ → Si_Al–Si_Al(+1)", "centre": "neutral", "energy_released_eV": {"HSE06": 5.69, "DD-r²SCAN": 6.69, "HISS": 6.23, "r²SCAN": 5.01}, "barrier_on_the_curves_eV": {"DD-r²SCAN": "over 2.5"}, "Marcus's_barrier_eV": {"HSE06": 0.72, "DD-r²SCAN": 1.05, "HISS": 0.77, "r²SCAN": 0.45}, "emitted_light_eV": {"HSE06": 2.25, "DD-r²SCAN": 3.18, "HISS": 2.68, "r²SCAN": 1.64}, "its_width_at_0_K_eV": {"HSE06": 0.69, "DD-r²SCAN": 0.71, "HISS": 0.71, "r²SCAN": 0.67}, "absorbed_light_that_frees_the_carrier_eV": {"HSE06": 7.93, "DD-r²SCAN": 9.37, "HISS": 8.93}, "direct_multiphonon_cross_section_at_300_K_cm²": {"HSE06": 4.3e-23, "DD-r²SCAN": "under 1e-24", "HISS": "under 1e-24", "r²SCAN": 7.1e-20}, "in_HSE06": {"coupling_eV_per_u½Å": 0.0079, "coupling_taken_at": "Si_Al–Si_Al(+1)", "Sommerfeld_factor_at_300_K": 1.0, "coefficient_at_300_K_cm³_per_s": 3.4e-16, "cross_section_cm²": {"150 K": 2.3e-23, "450 K": 1.6e-22}, "its_activation_energy_near_300_K_eV": 0.06}}, "agreement_between_methods": {"the_level_lies": {"in the gap's upper half": "HSE06, DD-r²SCAN, HISS and r²SCAN"}, "the_lower_barrier_on_the_curves_is": {"the electron's": "HSE06, DD-r²SCAN, HISS and r²SCAN"}, "the_electron's_capture_is": {"inverted": "HSE06, DD-r²SCAN and HISS", "not inverted": "r²SCAN"}, "the_hole's_capture_is": {"inverted": "HSE06, DD-r²SCAN, HISS and r²SCAN"}, "range_of_λ_among_the_hybrids_as_percent_of_its_mean": 10}, "atoms_in_HSE06": {"orbital_that_takes_the_carrier": "By Löwdin's projections at x = 0.5 and one k-point, which can make like atoms differ, it has 50% on Si2 (mostly s), 11% on O6 (mostly p), 8% on O2 (mostly p), 6% on O10 (mostly p) and 5% on O3 (mostly p), and 1% on the half of the atoms that is furthest from the defect.", "bonds_and_near_distances_that_change_most_Å_from_+1_to_0": ["O7–Si1 1.797 → 2.822", "O9–Si1 1.942 → 2.749", "Si1–Si2 3.014 → 2.212", "O4–Al2 2.060 → 2.337", "O7–Al3 2.085 → 1.857", "Al1–O7 1.989 → 1.815"], "columns": "atom | place at x = 0, in Å from the defect's middle | move to x = 1, in Å | moments at x = 0 and 1, in μB | Bader charges likewise", "nearest_atoms": ["Si1 | 0.05 -1.49 0.25 | 0.08 0.87 -0.11 | 0.01 0.00 | 3.31 3.17", "Si2 | -0.05 1.49 -0.25 | -0.08 0.06 0.01 | 0.45 0.00 | 2.48 1.83", "O1 | 0.90 2.70 -1.00 | -0.02 -0.08 -0.01 | 0.07 0.00 | -1.73 -1.73", "O2 | -0.67 -0.19 1.18 | -0.07 -0.03 0.34 | 0.06 0.00 | -1.67 -1.70", "O3 | -1.63 1.40 -1.02 | -0.03 0.06 -0.03 | 0.07 0.00 | -1.73 -1.74", "O4 | 1.60 -1.61 1.11 | -0.09 0.21 -0.14 | 0.00 0.00 | -1.71 -1.70", "O5 | -0.70 2.48 1.07 | -0.03 0.01 0.01 | 0.03 0.00 | -1.73 -1.73", "O6 | 0.82 -0.50 -1.02 | 0.18 -0.01 -0.26 | 0.13 0.00 | -1.67 -1.72", "O7 | -0.81 -2.82 1.09 | -0.17 -0.16 0.13 | 0.00 0.00 | -1.71 -1.69", "O9 | 0.73 -2.83 -0.97 | 0.07 -0.09 -0.23 | 0.01 0.00 | -1.70 -1.70", "O10 | 1.55 1.28 1.24 | 0.01 0.04 0.06 | 0.07 0.00 | -1.69 -1.69", "Al1 | -2.34 -2.90 -0.17 | 0.13 0.05 0.08 | 0.00 0.00 | 2.59 2.59", "Al2 | 2.42 -2.91 2.48 | -0.01 -0.02 0.01 | 0.00 0.00 | 2.59 2.58", "Al3 | -2.35 -2.88 2.49 | 0.03 -0.05 0.01 | 0.00 0.00 | 2.59 2.59"]}, "curves_in_HSE06": {"columns": "x | Q in u½Å | the cell's energy in eV above its own minimum, of Si_Al–Si_Al(+1) | of Si_Al–Si_Al(0). Brackets mark a point that the curve leaves out, as one charge's electrons are changing their state there or before it, and a dash one that wasn't obtained.", "points": ["-0.38 | -2.33 | 2.659 | (4.988)", "-0.30 | -1.84 | 1.449 | (3.713)", "-0.22 | -1.31 | 0.639 | 2.810", "-0.13 | -0.82 | 0.221 | 2.286", "0.00 | 0.00 | 0.000 | 1.837", "0.12 | 0.76 | 0.132 | 1.695", "0.25 | 1.52 | 0.442 | 1.645", "0.38 | 2.27 | 0.826 | 1.551", "0.50 | 3.03 | 1.210 | 1.323", "0.62 | 3.79 | 1.570 | 0.955", "0.75 | 4.55 | 1.940 | 0.523", "0.88 | 5.30 | 2.401 | 0.155", "1.00 | 6.06 | 3.047 | 0.000", "1.12 | 6.81 | 3.962 | 0.198", "1.21 | 7.34 | 4.831 | 0.624", "1.31 | 7.93 | 6.030 | 1.423", "1.40 | 8.51 | 7.536 | 2.624"]}, "host_crystal": {"primitive_cell_Å": ["-4.7596 0.0000 0.0000", "2.3798 -4.1219 0.0000", "-2.3798 1.3740 4.3321"], "supercell_matrix": [[-2, -3, -1], [0, 2, -1], [3, 0, -1]], "nearest_image_Å": 12.7, "means_over_directions_in_r²SCAN": {"optical_permittivity": 3.1, "static_permittivity": 10.1, "mean_longitudinal_optical_phonon_meV": 108}, "masses_of_one_band_and_valley_in_HSE06": {"electron": {"density_of_states": 0.38, "harmonic_mean": 0.38}, "hole": {"density_of_states": 2.1, "harmonic_mean": 0.9}}}, "notes_on_the_results": {"notes_with_values_in_HSE06_unless_they_name_another_method": ["This Si_Al–Si_Al(+1) lies 0.28 eV above the lowest that was found at that charge, and so is metastable. The level between the two charges' lowest states is at 5.98 eV from the valence band's edge.", "Si_Al–Si_Al(+1) is never the lowest charge (a negative U), by at least 0.45 eV: +2 and -2 are equal at 6.41 eV from the valence band's edge.", "Si_Al–Si_Al(0) is never the lowest charge (a negative U), by at least 0.02 eV: +2 and -2 are equal at 6.41 eV from the valence band's edge.", "In HSE06, DD-r²SCAN, HISS and r²SCAN an atom moves by over 0.6 Å, so one straight vibration describes the change only roughly.", "In DD-r²SCAN the bound on the hole's barrier holds only on this straight line. Two parabolas with the mean relaxation energy would cross at under half that height, so a bent path may be far lower."]}, "run_times": ["HSE06 relaxation and search for lower electronic states in our DFT code, 4 runs (190 atoms): 18 to 27 s each on one H100.", "HSE06 in our DFT code: both charges' relaxations, the points of both curves, and the searches for lower electronic states (190 atoms): 219 s on one H100.", "HSE06 relaxation of the perfect supercell, and band edges in the primitive cell, in our DFT code (190 atoms): 22 s on one H200.", "HSE06 electron–phonon couplings with the band edges in our DFT code (190 atoms): 104 s on one H100.", "DD-r²SCAN in our DFT code: both charges' relaxations, the points of both curves, and the searches for lower electronic states (190 atoms): 303 s on one H100.", "DD-r²SCAN relaxation of the perfect supercell, and band edges in the primitive cell, in our DFT code (190 atoms): 14 s on one H200.", "HISS in our DFT code: both charges' relaxations, the points of both curves, and the searches for lower electronic states (190 atoms): 231 s on one H100.", "HISS relaxation of the perfect supercell, and band edges in the primitive cell, in our DFT code (190 atoms): 28 s on one H200.", "r²SCAN in our DFT code: both charges' relaxations, the points of both curves, and the searches for lower electronic states (190 atoms): 989 s on 32 vCPUs (AMD EPYC 9755).", "r²SCAN relaxation of the perfect supercell, and band edges in the primitive cell, in our DFT code (190 atoms): 12 s on 32 vCPUs (AMD EPYC)."]}